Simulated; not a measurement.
{"step": "cyclo[CCHCH(O)CHCHCH]* → cyclo[CCCH(O)CHCHCH]* + H*", "face": "Ir(211)", "about": "Part of a network of reactions for the thermal atomic layer deposition of Ir on itself. The slab was cut from the crystal at rev-vdW-DF2's lattice (a = 3.859 Å), and is 8.5 Å thick, with its lowest 50% of atoms held. It has (111) terraces three atoms wide, between (100) steps. In rev-vdW-DF2's tests of this slab with Cl, CO and an adatom, a finer k-mesh than the energies' moved an energy of adsorption by up to 0.008 eV (0.4%), a wider cell (where the site was the same) by 0.009 eV (0.5%), and more held layers by 0.02 eV (1.2%), where the percentages are of those energies' mean size.", "method": "Plane-wave PAW DFT in our DFT code. rev-vdW-DF2 made the structures and vibrations, from starts that learned potentials proposed, and r²SCAN+rVV10, optB88-vdW and RPBE are single points on those structures. optB88-vdW is close kin to rev-vdW-DF2, so their agreement shows little, and RPBE has no dispersion, so it binds large fragments too weakly. A star marks what is adsorbed. Each fragment is alone in its cell on a clean face, where a film that grows is crowded and rough. Energies are electronic, with no zero-point energy unless they say so. The slab is Ir72, with its lowest 36 atoms held, in a cell of 1.09 nm² by 25 Å, with a dipole correction. Its k-mesh is 2×2 shifted for structures and 3×3 shifted for energies, which are extrapolated from a Gaussian smearing of 0.2 eV. Each energy had a search for lower electronic states. rev-vdW-DF2's also tested for a magnet, and the other methods have spin only where it found one. Wavenumbers are with the slab held still, so by the reduced mass the stretch of a bond to one of its atoms is too low, by up to about half where that atom is much the lighter. Reactants and products are each at their lowest found, and apart, from runs that aren't among those timed here. Atoms count as bonded within 1.22 times the sum of their covalent radii plus 0.1 Å, and hollows of different stacking aren't told apart.", "search": "The learned potential PET-MAD began 18 scans and 40 guesses with the bonds half made, and refined the lowest, which it also tried at 24 other places. Another learned potential climbed from 32 copies of the lowest tops. DFT tried 2 of the lowest paths, and a lower one may exist. Moves between sites and conformers are taken to be faster than the step. One calculator jumped between all these structures, which is the likely cause of any warning on its trajectory's energy.", "known_errors": ["Against 15 barriers of small molecules on Ru, Rh, Ir and NiAl, derived from measurements (three are those of functionals that match molecular beams, one of them RPBE), the mean absolute error was 0.41 eV (46% of the mean size) in rev-vdW-DF2, 0.50 (55%) in r²SCAN+rVV10, 0.35 (39%) in optB88-vdW and 0.16 (18%) in RPBE. On average rev-vdW-DF2 put the 7 from the gas 0.56 eV (77%) too low, the 5 splittings on the surface 0.29 eV (31%) too low and the 3 recombinations 0.28 eV (22%) too high. In rev-vdW-DF2, 29 differences between them of over 0.2 eV (0.87 on average) were 58% off, and 86% had the right sign. So rev-vdW-DF2 missed our pass mark (0.2 eV and 25%, with differences under 50% off and 85% right in sign). RPBE met it. Trends between faces are barely tested. No measured case had a halogen, a precursor or a large ligand, or was on Mo or a silicide.", "A random 162 steps were searched again on PET-MAD alone, about three times as hard and from another seed. In rev-vdW-DF2 its top was over 0.1 eV lower (about 14% of a typical barrier) in 24, and that much higher in 11. Only 10 of the lower ones were converged saddles that lead to the products, and those were at most 0.5 eV lower.", "As a test of the program alone, VASP made r²SCAN+rVV10 single points on the same structures for 1099 steps of smaller fragments without spin. Its barriers differed from our DFT code's by a mean 0.004 eV (0.6% of their mean size), and by at most 0.03."], "outcome": "The top is a saddle that was converged on DFT's forces, with a negative curvature along its mode. DFT relaxations from its two sides gave the structures before and after it. Those could stop at 0.05 eV/Å, so either may be a shelf and no true minimum.", "top_above_the_reactants_eV": {"rev-vdW-DF2": 0.47, "r²SCAN+rVV10": 0.34, "optB88-vdW": 0.62, "RPBE": 0.77, "range": "0.43 eV, 78% of their mean size (0.28 eV without RPBE)"}, "reaction_energy_eV": {"rev-vdW-DF2": -0.39, "r²SCAN+rVV10": -0.57, "optB88-vdW": -0.24, "RPBE": -0.09, "range": "0.48 eV, 149% of their mean size (0.33 eV without RPBE)", "signs": "agree"}, "rates": {"about": "By transition-state theory, at kT/h over the highest in free energy of the top and the two sides, with no tunnelling, diffusion or count of equivalent paths. Where two fragments meet, a constant is per site, and is to be multiplied by both coverages. The adsorbate's atoms vibrate harmonically on a rigid slab, with imaginary modes and those under 50 cm⁻¹ raised to that, which understates the entropy of what is loosely bound.", "°C": [200, 300, 400], "forward": {"rev-vdW-DF2_zero_point_change_to_the_top_eV": -0.17, "rev-vdW-DF2_prefactor_over_the_top_at_300_°C_per_s": "8.7e+12", "log10_rate_constant_per_s": {"rev-vdW-DF2": [9.7, 10.3, 10.8], "r²SCAN+rVV10": [11.0, 11.4, 11.7], "optB88-vdW": [8.0, 9.0, 9.6], "RPBE": [6.4, 7.6, 8.5], "range": [4.6, 3.8, 3.2], "range_without_RPBE": [3.0, 2.4, 2.1]}}, "backward": {"rev-vdW-DF2_zero_point_change_to_the_top_eV": -0.01, "rev-vdW-DF2_prefactor_over_the_top_at_300_°C_per_s": "8.0e+12", "log10_rate_constant_per_s": {"rev-vdW-DF2": [3.9, 5.5, 6.6], "r²SCAN+rVV10": [3.3, 5.0, 6.2], "optB88-vdW": [3.8, 5.4, 6.6], "RPBE": [3.8, 5.4, 6.6], "range": [0.6, 0.5, 0.4], "range_without_RPBE": [0.6, 0.5, 0.4]}}}, "in_rev-vdW-DF2": {"apart": {"cyclo[CCHCH(O)CHCHCH]*": "O to 1 Ir; C to 1 Ir (×4); C to 2 Ir", "H*": "H to 2 Ir", "cyclo[CCCH(O)CHCHCH]*": "O to 1 Ir; C to 2 Ir (×2); C to 1 Ir (×3)"}, "along_the_path": {"before": {"eV_against_the_top_on_the_structures_mesh": -0.32, "parting_C4–H5_Å": 1.12, "bonded": "O to 1 Ir; C to 1 Ir (×4); C to 2 Ir"}, "top": {"eV_against_the_top_on_the_structures_mesh": 0.0, "parting_C4–H5_Å": 1.49, "bonded": "O to 1 Ir; C to 2 Ir (×2); H to 1 Ir; C to 1 Ir (×3)"}, "after": {"eV_against_the_top_on_the_structures_mesh": -0.45, "parting_C4–H5_Å": 2.54, "bonded": "O to 1 Ir; C to 2 Ir (×2); H to 1 Ir; C to 1 Ir (×3)"}}, "at_the_top": {"bonds_to_the_slab_Å": {"O1–Ir(s)": [1.99], "C4–Ir(s)": [2.12, 2.22], "H5–Ir(s)": [1.67], "C6–Ir(s)": [2.01, 2.24], "C7–Ir(s)": [2.46], "C9–Ir(s)": [2.37], "C11–Ir(s)": [2.07]}, "own_bonds_Å": {"O1–C2": 1.41, "C2–C4": 1.55, "C4–C6": 1.45, "C6–C7": 1.48, "C7–C9": 1.42, "C2–C11": 1.54, "C9–C11": 1.47}, "bader_charge_e": -0.78, "bader_charges_e": {"O1": -0.94, "C2": 0.57, "C4": -0.19, "C6": -0.19, "C7": -0.07, "C9": -0.1, "C11": -0.11}, "work_function_eV": {"clean": 5.53, "with_it": 4.77}, "d_band_centre_of_the_bonded_atoms_when_clean_eV": -2.08, "largest_move_of_a_slab_atom_Å": 0.21, "wavenumbers_cm-1": "737i 139 210 212 270 344 391 430 455 471 509 547 567 586 681 735 783 831 867 925 952 965 990 1044 1095 1189 1228 1247 1270 1314 1368 1903 2828 2986 3030 3083", "structure_Å": "O1 0.00 0.00 1.49; C2 -0.69 1.20 1.74; H3 -0.30 1.57 2.71; C4 -0.49 2.33 0.70; H5 0.85 2.82 1.10; C6 -1.52 3.35 0.58; C7 -2.84 3.26 1.24; H8 -3.30 4.20 1.56; C9 -3.17 2.04 1.88; H10 -3.96 2.02 2.65; C11 -2.20 0.93 1.85; H12 -2.39 0.14 2.60; Ir(s) -0.53 -1.27 0.06; Ir(s) -1.22 2.14 -1.28; Ir(s) 1.23 3.00 -0.52; Ir(s) -0.89 4.82 -0.65; Ir(s) -4.71 2.16 0.09; Ir(s) -2.79 0.23 -0.01"}}, "run_times": ["a search for a fragment's poses with the learned potential PET-MAD (84 atoms): 545 s on 16 vCPUs (AMD EPYC).", "a search for a step's saddles with the learned potential PET-MAD (84 atoms): 834 s on 16 vCPUs (AMD EPYC).", "rev-vdW-DF2 search for a saddle and its ends in our DFT code, with the learned potential PET-MAD choosing the steps, 2 runs (84 atoms): 375 to 750 s each on 16 vCPUs (AMD EPYC, Intel Xeon).", "rev-vdW-DF2 relaxation of a slab in our DFT code (72 atoms): 37 s on 16 vCPUs (AMD EPYC).", "rev-vdW-DF2 single point on a slab in our DFT code, with a search for lower electronic states, 3 runs (72 to 84 atoms): 23 to 892 s each on 16 vCPUs (AMD EPYC).", "r²SCAN+rVV10 single point on a slab in our DFT code, with a search for lower electronic states, 2 runs (72 to 84 atoms): 120 to 234 s each on 16 vCPUs (AMD EPYC).", "optB88-vdW single point on a slab in our DFT code, with a search for lower electronic states, 2 runs (72 to 84 atoms): 48 to 75 s each on 16 vCPUs (AMD EPYC).", "RPBE single point on a slab in our DFT code, with a search for lower electronic states, 2 runs (72 to 84 atoms): 37 to 46 s each on 16 vCPUs (AMD EPYC).", "searches for saddles and their ends with a learned potential, and not DFT (84 atoms): 22 s on one shared H100.", "rev-vdW-DF2 force constants of an adsorbate by finite differences in our DFT code, 2 runs (84 atoms): 1,225 to 1,660 s each on 16 vCPUs (Intel Xeon)."]}